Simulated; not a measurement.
{"formula": "SbTe", "space_group": "P-3m1", "property": "vacancy", "of": {"defect": "Te vacancy", "site": ["Te", "2d", "1/3", "2/3", 0.0607], "charge": 0}, "method": {"name": "r²SCAN+rVV10 supercell, relaxed in a fixed cell", "program": "dft", "known_error": "In 25 pure metals the vacancy's energy was 0.3 eV from the measured one on average and up to 1.1 eV off; no alloy or metallic compound was checked, and of magnetic compounds only two oxides, whose O vacancies were 0.3 and 0.9 eV too high."}, "notes": ["It is in a supercell of 84 atoms that repeats every 11.4 Å.", "In the compound the chemical potential of Te is at most its element's, and wherever it is lower, the vacancy costs less by as much.", "An element's sites are numbered in the order in which the structure lists them.", "The values leave out spin–orbit coupling."], "caution": "The crystal's structure or ground state is in some doubt; see the notes after the results.", "structure": {"cell": {"a": 4.296, "c": 24.32}, "sites": [["Sb", "2c", 0, 0, 0.1301], ["Sb", "2d", "1/3", "2/3", 0.2919], ["Sb", "2d", "1/3", "2/3", 0.5315], ["Te", "2c", 0, 0, 0.3619], ["Te", "2d", "1/3", "2/3", 0.0607], ["Te", "2d", "1/3", "2/3", 0.7888]], "relaxed_in": "r²SCAN+rVV10", "starting_structure": "a calculated one from the Materials Project"}, "values": {"formation_energy_with_its_atom_put_in_its_element_eV": 1.57, "the_same_with_no_atom_moved_eV": 1.71, "element_as": "trigonal Te (space group P3_121)", "change_of_net_moment_muB": 0.0}, "ground_state": {"method": "r²SCAN+rVV10", "program": "dft", "energy_above_hull_meV_per_atom": 2, "magnetic_order": "none"}, "notes_on_the_results": {"notes": ["Of the sites that DFT relaxed, the cheapest is Te2.", "Relaxing moves the nearest atoms: 3 Sb by between 0.33 Å inwards and 0.20 Å outwards. The only distance that shortens by 0.4 Å or more, to under 3.6 Å, is Sb–Sb, from 4.30 to 3.54 Å.", "A learned potential (PET-OMat) gave DFT its first guesses, and found no other low minimum by pushing the atoms around this vacancy. From the undistorted crystal, DFT reached the same energy. Also relaxed: Te1, 0.05 eV higher (its largest move is Sb's 0.53 Å and its shortest new contact is Sb–Sb at 3.37 Å); Te3, 0.13 eV higher (its largest move is Sb's 0.72 Å and its shortest new contact is Sb–Sb at 3.14 Å).", "The remaining notes are on the crystal's structure and ground state.", "Learned potentials relaxed some other structures of this formula and put them higher, and DFT didn't calculate them, so one may still be lower.", "The ground state's bands, in r²SCAN+rVV10, touch or overlap only slightly, and that functional can close a real gap."]}, "run_times": {"this_property": ["The learned potential PET-OMat, relaxations of a supercell with a vacancy (83 atoms, 3 defect positions): 51 s on 16 vCPUs (AMD EPYC).", "r²SCAN+rVV10 relaxation in a fixed cell, 8 runs (4 k-points): from 62 s (84 atoms, 6 steps) to 2.8 min (83 atoms, 13 steps) on 16 vCPUs (AMD EPYC), summing to 17 min.", "r²SCAN+rVV10 single point, 21 runs: from 14 s (12 atoms, 168 k-points) to 3.3 min (83 atoms, 24 k-points) on 16 vCPUs (AMD EPYC), summing to 27 min.", "r²SCAN+rVV10 single point (12 atoms, 28 k-points): 7 s on 4 vCPUs (AMD EPYC).", "Together these used 12 vCPU-hours.", "Its runs, timed or not, include those on the perfect crystal, but not any shared ones behind its element's energy."]}}